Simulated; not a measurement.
{"title": "The residual resistivity of Al3Sc (L12) with Ga on sites of Al, 25.0 for each 100 of all its sites, which is 33% of its Al sites", "composition, at.%": {"Sc": 25.0, "Al": 50.0, "Ga": 25.0}, "the perfect crystal": "Al3Sc (L12), Pm-3m (221)", "series": ["The residual resistivity of Al3Sc (L12) with Ga on sites of Al", "The residual resistivity of Al3Sc (L12) with defects, about 25 for each 100 of all the crystal's sites", "The residual resistivity of aluminides with Ga on sites of Al, about 25 for each 100 of all the crystal's sites"], "method": "The Kubo–Greenwood formula, summed by our own script on the levels and velocities of plane-wave PAW DFT in VASP 6.6.1, in r²SCAN, PBEsol and LDA, all on structures that PBEsol relaxed at 400 eV on 2×2×2 k-points. Each method has one self-consistent run on each cell, on 8 other inequivalent k-points, at 400 eV, with a Gaussian smearing of 0.1 eV and the PBE PAW datasets Al, Sc_sv and Ga. The runs have no spin, and no moments were tried. A periodic cell conducts perfectly by itself, so each one's conductivity, as a mean over directions, was summed with an added scattering rate η of 0.1 to 0.5 eV (a Lorentzian's half width), and fitted to 1/(ρ + aη) + cη. The result is the cells' mean ρ, and the extrapolation is our own. The atoms are at rest, so it leaves out phonons, as well as grain boundaries, surfaces, spin–orbit coupling and localisation beyond the cell.", "structures found by": "Three supercells of different shapes each had 52 Sc and 156 Al sites. In each, 52 random Al atoms were replaced by Ga. Each cell was shaken and relaxed on the learned potential PET-MAD, and PBEsol then relaxed its atoms and its cell. The disorder is frozen in, and wasn't annealed. We didn't calculate whether the crystal would hold so much, or would hold it in this form, so a real film may instead have other defects, clusters or a second phase.", "our tests": "We compared about 680 of our results with about 3 defects for each 100 sites, in PBEsol, with the dilute limit by another method and program, which they needn't match exactly. In hosts with ample carriers, about 530 defects with no spin gave a median of 0.99 times that limit, with four fifths between 0.78 and 1.22 times, and all between 0.3 and 2.5. Another 70 weak scatterers, whose limit is under 5 µΩ·cm, gave 0.8 to 2.3 times, and 34 that were run with spin 0.2 to 1.9. In semimetals and other hosts with few carriers, 46 gave 0.1 to 3.3 times. That leaves out the cases that we call unresolved and ten whose guests lay in another place, and no larger amount was compared. The functionals share these errors, so their spread is no bound on them.", "lab check": "This method narrowly passed its lab check on crystals. r²SCAN (or PBEsol, for three with moments) was off by a factor of 1.32 on average, where our limit for passing is 1.35, against the measured residual resistivities of 21 crystals with 2 to 26% of vacancies or solutes. It gave 0.6 to 1.3 times the measured value, but 3.5 times for one nitride whose perfect crystal is unstable. It put in the right order all ten pairs that differ only in amount, and whose measured values differ by over 20%. None had interstitials or exchanged atoms, and none was of NiAl, TiN, Ru, Mo, Rh or Ir.", "doubts": ["Some of these results are doubtful; see the notes after them."], "results": {"r²SCAN": {"the residual resistivity, in µΩ·cm": 5.0, "the same from each cell alone, µΩ·cm": [5.7, 5.6, 3.8], "the same from η of 0.2 to 0.6 eV, µΩ·cm": 6.0, "the same for the perfect crystal, which should give zero, µΩ·cm": 0.2, "states at the Fermi level, per eV and atom": 0.32, "the perfect crystal's states there": 0.29}, "PBEsol": {"the residual resistivity, in µΩ·cm": 5.4, "the same from each cell alone, µΩ·cm": [6.0, 6.0, 4.0], "the same from η of 0.2 to 0.6 eV, µΩ·cm": 6.5, "the same for the perfect crystal, which should give zero, µΩ·cm": 0.3, "states at the Fermi level, per eV and atom": 0.36, "the perfect crystal's states there": 0.31}, "LDA": {"the residual resistivity, in µΩ·cm": 5.6, "the same from each cell alone, µΩ·cm": [6.3, 6.2, 4.3], "the same from η of 0.2 to 0.6 eV, µΩ·cm": 6.9, "the same for the perfect crystal, which should give zero, µΩ·cm": 0.3, "states at the Fermi level, per eV and atom": 0.36, "the perfect crystal's states there": 0.31}}, "the methods' range, as % of their mean": 11, "the resistivity over the number of defects for each 100 of all the sites, µΩ·cm": {"r²SCAN": 0.2, "PBEsol": 0.22, "LDA": 0.22}, "each element's rough share of the states at the Fermi level within the atoms' spheres, in r²SCAN, %": {"Sc": 57, "Al": 16, "Ga": 26}, "the relaxed cells, in PBEsol": {"density, g/cm³": 4.18, "the perfect crystal's density, g/cm³": 3.09, "swelling over the perfect crystal with as many sites, % by volume (unsure by 0.5 points or more)": -1.2, "the largest principal strain of any cell against the perfect crystal, at equal volumes, % (unsure by up to 2 points)": 0.1, "rms move of the atoms from their sites, Å": 0.03, "shortest and typical distance from an atom of the first element to the nearest of the second, Å": {"Ga–Ga": [2.85, 2.89], "Ga–Sc": [2.82, 2.84], "Ga–Al": [2.82, 2.85], "Sc–Sc": [3.95, 4.02], "Sc–Al": [2.84, 2.86], "Al–Al": [2.82, 2.85]}}, "the first cell": {"vectors, Å": [[0.004, 8.126, -12.187], [0.002, 12.185, 8.123], [16.212, 0.005, -0.003]], "atoms, Å": [["Al", 16.21, 10.15, -10.15], ["Al", 2.04, 8.13, -10.13], ["Al", 0.0, 6.07, -2.03], ["Al", 2.04, 4.07, -2.03], ["Al", 2.03, 6.07, -4.06], ["Al", 0.01, 6.08, 2.02], ["Al", 2.03, 4.07, 2.04], ["Al", 2.03, 6.07, 0.0], ["Al", 0.02, 10.15, -6.11], ["Al", 2.04, 10.17, -8.13], ["Al", 0.01, 10.16, -2.03], ["Al", 2.02, 10.18, -4.07], ["Al", 0.01, 10.18, 2.05], ["Al", 0.01, 10.16, 6.09], ["Al", 2.04, 10.18, 4.06], ["Al", 0.02, 14.21, -6.1], ["Al", 2.03, 12.19, -6.1], ["Al", 2.05, 14.2, -8.13], ["Al", 0.01, 14.22, -2.03], ["Al", 2.02, 12.19, -2.05], ["Al", 2.01, 14.21, -4.07], ["Al", 16.21, 14.21, 2.02], ["Al", 2.04, 12.19, 2.04], ["Al", 2.02, 14.21, 0.0], ["Al", 2.03, 12.19, 6.08], ["Al", 2.03, 16.25, -2.03], ["Al", 16.2, 6.09, -6.09], ["Al", 2.05, 6.09, -8.13], ["Al", 4.05, 10.15, -10.16], ["Al", 6.07, 8.13, -10.16], ["Al", 6.1, 2.01, 0.0], ["Al", 4.05, 6.08, -2.04], ["Al", 6.08, 6.09, -4.07], ["Al", 4.05, 6.09, 2.02], ["Al", 6.07, 6.11, -0.01], ["Al", 4.05, 10.18, -6.09], ["Al", 4.05, 10.17, -2.04], ["Al", 6.06, 10.16, -4.06], ["Al", 4.04, 10.17, 2.03], ["Al", 6.06, 10.16, -0.02], ["Al", 6.09, 16.24, -6.07], ["Al", 4.05, 14.22, -6.08], ["Al", 6.08, 12.2, -6.08], ["Al", 6.09, 12.19, -2.04], ["Al", 6.1, 14.23, -4.08], ["Al", 4.05, 14.22, 2.02], ["Al", 6.1, 12.19, 6.11], ["Al", 4.06, 18.29, -2.02], ["Al", 6.06, 18.29, -4.06], ["Al", 4.06, 6.06, -6.09], ["Al", 6.07, 4.07, -6.1], ["Al", 6.07, 6.09, -8.12], ["Al", 8.11, 10.13, -10.17], ["Al", 10.14, 8.15, -10.14], ["Al", 10.13, 2.02, -0.01], ["Al", 8.11, 6.12, -2.05], ["Al", 10.12, 4.06, -2.04], ["Al", 10.13, 6.1, -4.05], ["Al", 10.12, 10.16, -8.13], ["Al", 10.13, 8.13, -2.05], ["Al", 10.15, 8.13, 2.03], ["Al", 10.13, 16.23, -6.1], ["Al", 8.12, 14.24, -6.09], ["Al", 10.13, 12.22, -6.12], ["Al", 10.12, 14.24, -8.11], ["Al", 8.12, 14.19, -2.05], ["Al", 10.14, 12.21, -2.04], ["Al", 10.15, 14.21, -4.08], ["Al", 10.15, 12.19, 2.03], ["Al", 10.14, 14.2, 0.0], ["Al", 8.12, 2.02, -2.02], ["Al", 10.12, 12.21, 6.08], ["Al", 10.14, 14.21, 4.07], ["Al", 8.1, 6.07, -6.09], ["Al", 10.14, 4.08, -6.1], ["Al", 10.13, 6.09, -8.13], ["Al", 12.17, 10.14, -10.16], ["Al", 14.18, 8.13, -10.16], ["Al", 14.16, 2.04, 0.01], ["Al", 12.16, 6.11, -2.05], ["Al", 14.17, 4.08, -2.03], ["Al", 14.19, 6.09, -4.07], ["Al", 14.19, 4.05, 2.03], ["Al", 14.2, 6.08, 0.0], ["Al", 14.2, 8.12, -6.09], ["Al", 14.2, 10.15, -8.14], ["Al", 12.18, 10.16, 2.03], ["Al", 14.21, 10.16, 0.01], ["Al", 14.2, 10.17, 4.05], ["Al", 12.15, 14.22, -6.1], ["Al", 14.19, 6.1, 4.05], ["Al", 12.16, 14.2, -2.04], ["Al", 14.2, 12.19, -2.02], ["Al", 12.16, 14.21, 2.03], ["Al", 14.19, 12.19, 2.04], ["Al", 14.19, 14.22, -0.01], ["Al", 12.15, 2.05, -2.02], ["Al", 14.17, 14.23, 4.05], ["Al", 12.18, 18.29, -2.02], ["Al", 14.18, 16.25, -2.03], ["Al", 14.2, 18.28, -4.06], ["Al", 12.17, 6.09, -6.08], ["Al", 14.19, 16.25, 2.03], ["Al", 14.18, 6.1, -8.12], ["Sc", 0.01, 12.19, 8.11], ["Sc", 0.03, 4.03, -4.06], ["Sc", 0.01, 4.03, -0.01], ["Sc", 0.02, 8.11, -8.12], ["Sc", 0.01, 8.13, -4.05], ["Sc", 0.03, 8.14, 0.0], ["Sc", 0.01, 8.12, 4.06], ["Sc", 16.21, 12.19, -8.12], ["Sc", 16.18, 12.19, -4.08], ["Sc", 0.01, 12.17, 0.0], ["Sc", 0.01, 12.21, 4.09], ["Sc", 0.01, 16.26, -4.08], ["Sc", 0.02, 16.26, 0.0], ["Sc", 4.03, 12.19, 8.11], ["Sc", 4.06, 4.02, -4.05], ["Sc", 4.07, 4.04, -0.02], ["Sc", 4.07, 8.14, -8.1], ["Sc", 4.05, 8.12, -4.06], ["Sc", 4.03, 8.14, 0.0], ["Sc", 4.07, 8.14, 4.06], ["Sc", 4.1, 12.19, -8.14], ["Sc", 4.06, 12.2, -4.06], ["Sc", 4.07, 12.2, -0.01], ["Sc", 4.08, 12.2, 4.07], ["Sc", 4.04, 16.27, -4.07], ["Sc", 4.07, 16.22, -0.02], ["Sc", 8.12, 20.28, -4.06], ["Sc", 8.09, 4.04, -4.06], ["Sc", 8.12, 4.1, 0.03], ["Sc", 8.09, 8.15, -8.09], ["Sc", 8.11, 8.17, -4.08], ["Sc", 8.11, 8.14, 0.01], ["Sc", 8.07, 8.16, 4.03], ["Sc", 8.08, 12.2, -8.17], ["Sc", 8.12, 12.16, -4.06], ["Sc", 8.1, 12.18, 0.02], ["Sc", 8.08, 12.16, 4.03], ["Sc", 8.13, 16.29, -4.03], ["Sc", 8.1, 16.23, -0.03], ["Sc", 12.16, 12.16, 8.1], ["Sc", 12.16, 4.06, -4.06], ["Sc", 12.13, 4.1, 0.02], ["Sc", 12.15, 8.13, -8.1], ["Sc", 12.16, 8.19, -4.07], ["Sc", 12.17, 8.13, 0.0], ["Sc", 12.17, 8.14, 4.06], ["Sc", 12.16, 12.2, -8.14], ["Sc", 12.2, 12.15, -4.09], ["Sc", 12.16, 12.16, -0.01], ["Sc", 12.16, 12.16, 4.08], ["Sc", 12.17, 16.27, -4.08], ["Sc", 12.15, 16.25, -0.01], ["Ga", 2.03, 2.03, 0.04], ["Ga", 2.03, 8.13, -6.08], ["Ga", 2.03, 8.1, -2.05], ["Ga", 2.03, 8.11, 2.05], ["Ga", 2.04, 10.19, 0.01], ["Ga", 2.02, 16.23, -6.12], ["Ga", 16.19, 2.05, -2.03], ["Ga", 2.04, 14.2, 4.04], ["Ga", 16.19, 18.29, -2.02], ["Ga", 2.03, 18.3, -4.04], ["Ga", 2.04, 4.08, -6.11], ["Ga", 6.11, 4.1, -2.01], ["Ga", 6.07, 4.06, 1.99], ["Ga", 6.06, 8.09, -6.07], ["Ga", 6.07, 10.16, -8.14], ["Ga", 6.06, 8.11, -2.03], ["Ga", 6.04, 8.13, 1.99], ["Ga", 4.06, 10.17, 6.09], ["Ga", 6.06, 10.16, 4.07], ["Ga", 6.08, 14.23, -8.08], ["Ga", 4.03, 14.21, -2.06], ["Ga", 6.05, 12.18, 2.01], ["Ga", 6.09, 14.22, 0.0], ["Ga", 4.06, 2.02, -2.01], ["Ga", 6.09, 14.21, 4.06], ["Ga", 6.08, 16.27, -2.05], ["Ga", 8.12, 6.12, 2.03], ["Ga", 10.13, 4.02, 2.05], ["Ga", 10.13, 6.13, -0.06], ["Ga", 8.12, 10.19, -6.1], ["Ga", 10.13, 8.07, -6.1], ["Ga", 8.09, 10.17, -2.02], ["Ga", 10.14, 10.18, -4.06], ["Ga", 8.12, 10.16, 2.01], ["Ga", 10.15, 10.15, 0.01], ["Ga", 8.1, 10.15, 6.1], ["Ga", 10.13, 10.15, 4.05], ["Ga", 8.16, 14.23, 2.02], ["Ga", 8.1, 18.32, -2.0], ["Ga", 10.15, 16.21, -2.03], ["Ga", 10.15, 18.29, -4.05], ["Ga", 12.17, 6.11, 2.04], ["Ga", 12.15, 10.16, -6.13], ["Ga", 12.18, 10.16, -2.02], ["Ga", 14.21, 8.09, -2.01], ["Ga", 14.22, 10.15, -4.07], ["Ga", 14.22, 8.14, 2.02], ["Ga", 12.16, 10.15, 6.08], ["Ga", 14.21, 16.25, -6.12], ["Ga", 14.19, 12.21, -6.13], ["Ga", 14.18, 14.22, -4.04], ["Ga", 14.18, 12.19, 6.09]]}, "notes_on_the_results": {"doubts": ["In PBEsol and LDA a higher range of η moves the value by over 20%."]}, "run_times": ["relaxations with the learned potential PET-MAD, and not DFT, 4 runs (208 atoms): 20 to 47 s each on 4 vCPUs (AMD EPYC, Intel Xeon).", "PBEsol relaxation, in VASP, 4 runs (208 atoms): 578 to 1,417 s each on 32 vCPUs (AMD EPYC).", "r²SCAN single point with optical matrix elements, in VASP, 6 runs (208 atoms): 1,644 to 3,025 s each on 32 vCPUs (AMD EPYC).", "PBEsol single point with optical matrix elements, in VASP, 6 runs (208 atoms): 1,026 to 3,296 s each on 32 vCPUs (AMD EPYC, Intel Xeon).", "LDA single point with optical matrix elements, in VASP, 6 runs (208 atoms): 1,142 to 1,776 s each on 32 vCPUs (AMD EPYC, Intel Xeon)."]}